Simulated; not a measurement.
{"formula": "Ti2Rh2In3", "space_group": "R-3m", "property": "electric field gradients and quadrupole couplings", "method": {"name": "r²SCAN", "program": "dft", "known_error": "In our tests on 74 crystals, 83 quadrupole couplings of various elements lay typically 10% from the measured ones, and within 25% four times in five, though small ones can be far off."}, "notes": ["The gradients are for atoms at rest. Vzz is the tensor's principal value of largest size. A coupling is the size of eQVzz/h, for the isotope's tabulated quadrupole moment Q (Stone, IAEA, INDC(NDS)-0833, 2021). A site's number counts its element's sites in the structure's order.", "Spin–orbit coupling is left out, which can move the gradients at and beside In. In our tests it moved some heavy elements' by next to nothing, and Bi's in Bi₂Se₃ by over half."], "caution": "Some of these results are doubtful; see the notes after them.", "values": {"sites": {"Ti": {"Vzz_1e21_V_per_m2": 3.75, "asymmetry": 0.0, "isotope": "49Ti", "quadrupole_coupling_size_MHz": 22.4, "highest_NQR_line_MHz": 4.8}, "Rh": {"Vzz_1e21_V_per_m2": -0.52, "asymmetry": 0.0}, "In1": {"Vzz_1e21_V_per_m2": 11.3, "asymmetry": 0.0, "Vzz_axis": "along c (towards a neighbouring In)", "isotope": "115In", "quadrupole_coupling_size_MHz": 211, "highest_NQR_line_MHz": 35.1}, "In2": {"Vzz_1e21_V_per_m2": -2.9, "asymmetry": 0.0, "Vzz_axis": "along c (along its bonds to In and Rh)", "isotope": "115In", "quadrupole_coupling_size_MHz": 54.2, "highest_NQR_line_MHz": 9.03}}}, "structure": {"cell": {"a": 4.476, "c": 22.079}, "sites": [["Ti", "6c", 0, 0, 0.3847], ["Rh", "6c", 0, 0, 0.2636], ["In", "3a", 0, 0, 0], ["In", "6c", 0, 0, 0.1345]], "relaxed_in": "r²SCAN", "starting_structure": "a calculated one from the Alexandria database"}, "ground_state": {"method": "r²SCAN", "program": "dft", "energy_above_hull_meV_per_atom": 63, "magnetic_order": "none"}, "notes_on_the_results": {"notes": ["By Löwdin's projections, In1's p orbital along the axis of Vzz holds 0.74 electrons, and the two across it 0.92 each on average; In2's p orbital along the axis of Vzz holds 0.79 electrons, and the two across it 0.75 each on average. These counts move charge from anions to cations, so they compare only between sites with like neighbours, and to about 0.03 electron. In our tests an imbalance of under 0.2 electron followed the gradient poorly.", "At Ti and Rh, a coarser mesh of k-points may change the gradient by up to a quarter, or by 0.04 × 10²¹ V/m² where it is small."]}, "run_times": {"this_property": ["r²SCAN single point with electric field gradients (7 atoms, 2,916 k-points): 13 s on 16 vCPUs (AMD EPYC).", "r²SCAN single point with electric field gradients (7 atoms, 1,372 k-points): 21 s on 4 vCPUs (AMD EPYC).", "r²SCAN single point (7 atoms, 864 k-points): 21 s on 4 vCPUs (AMD EPYC).", "Together these used 6.3 vCPU-minutes."]}}